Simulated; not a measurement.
{"formula": "Na3Ag2SbO6", "space_group": "C2/m", "property": "orbital make-up of the electronic states", "method": {"name": "r²SCAN, with Löwdin's projections of the states", "program": "our DFT code", "known_error": "In our tests on 61 crystals, our DFT code and VASP agreed within 0.05 eV on a centre and 1 point on a share nine times in ten, but another choice of orbitals often changes a share by 10 to 60% of itself, and typically moves a centre by 0.1 eV, or by 0.3 for an early metal's d and 0.7 for a metal's p."}, "notes": ["Our DFT code projects the states on free atoms' orbitals, made orthogonal by Löwdin's method, and our own script averages over energy, so counts and shares are approximate.", "A shell's centre is the mean energy of the middle 80% of its filled states, over all its element's atoms, and its marks are the means around their 10% and 90% points. Its count includes its share of the bonds, so a formally empty shell has one too.", "What a shell has below the lowest energy that is counted, as in the 2s bands of N, O and F, is left out, so its count can be short.", "Energies are from the valence-band top, and states are counted down to −12 eV, or −17 for Sb 5s. A shell may have gaps between its marks, so its centre is a mean and needn't be a level. Weight in a distant band can pull a mark far out, and the centre too.", "The shares of the highest filled and the lowest empty state are means over any states that are degenerate with them. Those within 0.3 eV can differ, since a flatter band nearby can outweigh that state.", "The rest of the states lies in shells that aren't named, such as most elements' outer s, or in no orbital, as between the atoms. Most metals' empty p shells aren't projected on, so their neighbours' counts and shares take in part of that weight.", "These states are calculated without spin–orbit coupling, which would split Sb 5p.", "The remaining notes are on the crystal's structure and ground state.", "r²SCAN can choose the wrong magnetic order, or give one to a crystal that really has none."], "caution": "The crystal's structure or ground state is in some doubt; see the notes after the results.", "structure": {"cell": {"a": 6.009, "b": 9.433, "c": 5.876, "beta": 115.05}, "sites": [["Na", "2a", 0, 0, 0], ["Na", "4g", 0, 0.3256, 0], ["Ag", "4h", 0, 0.1691, 0.5], ["Sb", "2d", 0, 0.5, 0.5], ["O", "4i", 0.2726, 0, 0.6833], ["O", "8j", 0.2009, 0.3493, 0.7336]], "relaxed_in": "r²SCAN", "starting_structure": "a calculated one, made by putting other elements into a structure from the Materials Project or the Crystallography Open Database and relaxing it with the learned potential PET-OMat"}, "values": {"filled_shells": {"Ag 4d": {"electrons_per_atom": 9.5, "centre_eV": -3.16, "lower_mark_eV": -5.0, "upper_mark_eV": -1.0}, "Sb 5s": {"electrons_per_atom": 0.7, "centre_eV": -8.13, "lower_mark_eV": -8.2, "upper_mark_eV": -6.9}, "Sb 5p": {"electrons_per_atom": 1.1, "centre_eV": -4.91, "lower_mark_eV": -5.7, "upper_mark_eV": -2.5}, "O 2p": {"electrons_per_atom": 5.1, "centre_eV": -2.85, "lower_mark_eV": -5.4, "upper_mark_eV": -0.8}}, "shares_within_0.3_eV_of_the_valence_band_top_percent": {"O 2p": 63, "Ag 4d": 33, "Sb 5p": 1, "the rest": 3}, "shares_within_0.3_eV_of_the_conduction_band_bottom_percent": {"O 2p": 56, "Ag 4d": 40, "Sb 5p": 1, "the rest": 4}, "shares_of_the_highest_filled_state_percent": {"O 2p": 66, "Ag 4d": 31, "the rest": 2}, "shares_of_the_lowest_empty_state_percent": {"O 2p": 53, "Ag 4d": 40, "Sb 5p": 1, "the rest": 5}}, "ground_state": {"method": "r²SCAN", "program": "our DFT code", "energy_above_hull_meV_per_atom": 35, "magnetic_order": "antiferromagnetic"}, "notes_on_the_results": {"notes": ["The remaining notes are on the crystal's structure and ground state.", "Without a U, the gap in r²SCAN of a compound with moments on an open d shell can be several times too narrow."]}, "run_times": {"this_property": ["Our DFT code, r²SCAN single point with density of states (24 atoms, 108 k-points, 600-point k-mesh for the density of states, spin-polarised): 5.3 min on 16 vCPUs (Intel Xeon)."]}}